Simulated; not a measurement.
{"formula": "ScMn5Ga7", "space_group": "Imm2", "property": "plasma frequency and Fermi velocity", "method": {"name": "r²SCAN", "program": "The DFT code and BoltzTraP2 26.3.1", "known_error": "In our tests on 28 metals, its plasma frequencies missed the measured ones by 13% in the median and were mostly too high, most of all in the magnets Fe and FeSn, at 1.7 and 2.6 times the measured."}, "notes": ["BoltzTraP2 interpolated the bands from 3186 irreducible k-points. The sums over the Fermi surface are at 300 K, without spin–orbit coupling, averaged over magnetic domains. The plasma frequency is Drude's, unscreened. All electrons are taken to have one mean free path λ, which isn't calculated. Correlations that make electrons heavier are left out.", "These are the figures of the magnetic order that is given, and can change much with that order.", "The remaining notes are on the crystal's structure and ground state.", "A non-collinear magnetic order, of which none was calculated, may be lower.", "r²SCAN can give a metal moments that are too large, or that the real one lacks, and can choose the wrong order.", "r²SCAN's large moments on Mn made several metals' volumes over 5% too large in our tests."], "caution": "The crystal's structure or ground state is in some doubt; see the notes after the results.", "values": {"plasma_frequency_eV": 1.66, "rms_fermi_velocity_1e5_m_per_s": 1.79, "resistivity_times_mean_free_path_1e-16_ohm_m2": 35.1, "lowest_plasma_frequency_eV": 1.4, "highest_plasma_frequency_eV": 1.79, "resistivity_times_mean_free_path_along_best_axis_1e-16_ohm_m2": 31.0, "resistivity_times_mean_free_path_along_worst_axis_1e-16_ohm_m2": 44.0}, "structure": {"cell": {"a": 5.235, "b": 8.804, "c": 8.654}, "sites": [["Sc", "2a", 0, 0, 0], ["Mn", "2b", 0, 0.5, 0.2503], ["Mn", "8e", 0.2471, 0.2512, 0.7433], ["Ga", "2a", 0, 0, 0.3348], ["Ga", "2a", 0, 0, 0.6539], ["Ga", "2b", 0, 0.5, 0.7314], ["Ga", "4d", 0, 0.3049, 0.4878], ["Ga", "4d", 0, 0.3307, -0.0013]], "relaxed_in": "r²SCAN", "starting_structure": "a calculated one from the Alexandria database"}, "ground_state": {"method": "r²SCAN", "program": "dft", "energy_above_hull_meV_per_atom": 78, "magnetic_order": "antiferromagnetic", "kind_of_order_is_decided_in_this_method": false}, "notes_on_the_results": {"notes": ["The plasma frequency is 1.79 eV along c, 1.75 along b and 1.40 along a, with a root mean square of 1.66. On their own k-mesh, these sums have 0.51 states per eV and atom at the Fermi level.", "The resistivity times λ is 31.0 × 10⁻¹⁶ Ω m² along c, 32.8 along b and 44.0 along a, with a harmonic mean of 35.1.", "The remaining notes are on the crystal's structure and ground state.", "The magnetic order is undecided, since the lowest states are too close to rank with confidence.", "In its magnetic order, a distortion strains the crystal by up to 0.5% and shifts atoms by up to 0.07 Å, which is averaged out in the structure that is given."]}, "run_times": {"this_property": ["r²SCAN single point with band energies, 18 runs (26 atoms, 240 k-points, spin-polarised): from 3.8 min (bands at 55 k-points) to 14 min (bands at 320 k-points) on 16 vCPUs (Intel Xeon), summing to 3.1 h.", "BoltzTraP2, band interpolation and Boltzmann transport, 4 runs (26 atoms, 20 bands): from 5 s (55 irreducible k-points) to 10 s (1,150 irreducible k-points) on 4 vCPUs (AMD EPYC), summing to 26 s.", "BoltzTraP2, band interpolation and Boltzmann transport (26 atoms, 20 bands, 3,186 irreducible k-points): 33 s on 32 vCPUs (Intel Xeon).", "Together these used 50 vCPU-hours."]}}